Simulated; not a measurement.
{"formula": "Li2PdF5", "space_group": "Cmcm", "property": "refractive index and optical absorption", "method": {"name": "r²SCAN by independent particles, moved to HSE06's gap, without excitons, local fields, phonons or spin–orbit coupling", "program": "dft", "known_error": "We have no test on magnets, and in our tests on 54 other crystals with direct gaps over 1.2 eV, it missed the refractive index measured below the gap by 3% on average."}, "notes": ["The onsets share the error of HSE06's gap. In our one test on a magnet of a 4d or 5d metal HSE06's gap was about 2 eV wider than the measured one, and in 44 magnetic insulators of 3d metals it missed by 0.7 eV on average.", "The remaining notes are on the crystal's structure and ground state.", "r²SCAN can choose the wrong magnetic order, or give one to a crystal that really has none."], "caution": "Some of these results are doubtful; see the notes after them.", "structure": {"cell": {"a": 4.209, "b": 9.752, "c": 9.748}, "sites": [["Li", "8f", 0, 0.1196, 0.0819], ["Pd", "4c", 0, 0.7871, 0.25], ["F", "4c", 0, 0.2489, 0.25], ["F", "8f", 0, 0.0729, 0.6069], ["F", "8f", 0, 0.3478, 0.602]], "relaxed_in": "r²SCAN", "starting_structure": "a calculated one from the Alexandria database"}, "values": {"refractive_index_at_long_wavelengths": 1.77, "electronic_permittivity": 3.19, "refractive_index_at_589_nm": 1.92, "refractive_index_at_589_nm_by_polarisation": {"along a": 2.48, "along b": 1.62, "along c": 1.66}, "birefringence_at_long_wavelengths": 0.501, "birefringence_at_589_nm": 0.854, "abbe_number": 4.9, "onset_of_direct_absorption_at_1_per_μm_eV": 3.04, "onset_above_band_gap_eV": 0.17, "onset_of_direct_absorption_at_10_per_μm_eV": 3.07, "direct_absorption_at_589_nm_per_μm": 0, "efficiency_of_an_ideal_solar_cell_0.5_μm_thick_by_direct_absorption_percent": 4.3}, "ground_state": {"method": "r²SCAN", "program": "dft", "energy_above_hull_meV_per_atom": 47, "magnetic_order": "antiferromagnetic"}, "notes_on_the_results": {"notes": ["Every transition is moved up by 1.74 eV, which makes the least direct gap 2.90 eV, as in HSE06. The band gap in HSE06 is 2.87 eV, and without phonons nothing is absorbed between the two.", "The transition across r²SCAN's least direct gap is forbidden or nearly so: its Kane energy 2|p|²/m is under 0.01 eV. The first transition at that point whose mean Kane energy is 1 eV or more lies 0.21 eV higher.", "Some polarisation reaches 1 per μm at 3.02 eV, and at 3.28 eV all of them do, a spread of 0.26 eV. By axis, it is first reached at 3.02 eV along a, 3.14 eV along b and 3.28 eV along c.", "Up to 10 eV, the mean ε₂, smoothed by 0.1 eV, has peaks of 9.8 at 3.2 eV, 1.2 at 4.7 eV and 3.8 at 6.7 eV.", "The mean indices, the absorption, its onsets and the efficiency are from n and k averaged over the three principal polarisations, whose permittivities are the eigenvalues of the complex tensor. The electronic permittivity is the mean of those eigenvalues in the static limit, and so needn't be the mean index squared.", "Sunlight (AM1.5G) offers 2.6 mA/cm² above the band gap of 2.87 eV, of which a film 500 nm thick on a mirror, with no reflection at its front, absorbs 1.8. With only the radiative loss of a perfect absorber with that gap, a film's efficiency would be 4.3%. That is as uncertain as the absorption near the edge.", "At photon energies where a polarisation has a negative ε₁ and an ε₂ under 0.05, it reflects light and hardly absorbs it, so its k counts as zero in the absorption, the onsets and the efficiency.", "The shift exceeds the gap that it corrects, so the strength of the absorption near the edge is uncertain. Where that absorption is strong, the index is uncertain too, even at long wavelengths. In a magnet one shift for all transitions is crude, and those within an ion's own shell, which colour many such crystals, are missing.", "The remaining notes are on the crystal's structure and ground state.", "Without a U, the gap in r²SCAN of a compound with moments on an open d shell can be several times too narrow."]}, "run_times": {"this_property": ["HSE06 single point with band energies (32 atoms, 24 k-points, bands at 4 k-points, spin-polarised): 35 s on 16 vCPUs (AMD EPYC).", "r²SCAN single point with independent-particle optics (32 atoms, 108 k-points, 227 bands, k·p interpolation between the k-points, spin-polarised): 65 s on 16 vCPUs (AMD EPYC).", "r²SCAN single point with independent-particle optics (32 atoms, 108 k-points, 1 k-point for the optics, 61 empty bands, spin-polarised): 38 s on 16 vCPUs (Intel Xeon).", "Together these used 37 vCPU-minutes."]}}